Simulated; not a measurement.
{"formula": "Ti2NiZn3", "space_group": "P6/mmm", "property": "Bader charges", "method": {"name": "r²SCAN, with Bader's analysis of the density", "program": "our DFT code", "known_error": "In our tests on over 100 crystals, our DFT code's and VASP's mean charges of an element differed by 0.01 e in the median, and by about 0.3 e at most, in perchlorates, where our DFT code's match a calculation with all the electrons."}, "notes": ["Sites are numbered by element in the order of the structure's list, and are given only where an element's atoms differ by 0.05 e or more.", "A Bader charge is not an oxidation state: in a salt it's usually smaller, and in an alloy it also counts how the atoms share the space.", "Our own script averages the atoms' charges, and gives any maximum of the density on a bond between two like atoms of a non-metal or metalloid to those atoms.", "Electrons between the atoms, as in an electride, count as an atom's unless the density has a maximum there.", "The remaining notes are on the crystal's structure and ground state.", "r²SCAN can give a metal moments that are too large, or that the real one lacks, and can choose the wrong order."], "structure": {"cell": {"a": 8.394, "c": 2.786}, "sites": [["Ti", "1a", 0, 0, 0], ["Ti", "3f", 0.5, 0, 0], ["Ni", "2d", "1/3", "2/3", 0.5], ["Zn", "6m", 0.1683, 0.3366, 0.5]], "relaxed_in": "r²SCAN", "starting_structure": "a calculated one from the Alexandria database"}, "values": {"mean_charges_e": {"Ti": 1.24, "Ni": -0.8, "Zn": -0.56}, "charges_of_unlike_sites_e": {"Ti1": 1.17, "Ti2": 1.27}, "mean_basin_volumes_Å3": {"Ti": 11.1, "Ni": 15.7, "Zn": 15.7}}, "ground_state": {"method": "r²SCAN", "program": "our DFT code", "energy_above_hull_meV_per_atom": 96, "magnetic_order": "ferrimagnetic"}, "run_times": {"this_property": ["Our DFT code, r²SCAN single point with Bader charges (12 atoms, 648 k-points, spin-polarised): 36 s on 16 vCPUs (AMD EPYC)."]}}